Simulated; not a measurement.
{"formula": "Na2Pd2NpS4", "space_group": "C2/m", "property": "relaxed structure and formation energy", "method": {"name": "r²SCAN", "program": "dft", "known_error": "On compounds of Pa to Cm in our tests, with or without rVV10, it missed over 50 measured formation enthalpies by 0.07 to 0.08 eV per atom and 147 volumes by 2.2% on average."}, "notes": ["A learned potential took the relaxation's first steps, and DFT finished it. No distortion of lower symmetry was looked for, except any that an order of spins or orbitals brings, so the crystal may be unstable against one.", "The values with spin–orbit coupling rest on a further run, with no atom moved and the spins started along c. All the others leave it out. With Pa to Cm we haven't tested the coupling's effect on the formation energy against measurement, and it can differ much between functionals and between programs.", "The hull is built from a list of measured and predicted phases of these elements, in the same method. Most of those were relaxed by a learned potential and then loosely by DFT, which in a few left the potential's cell as it was.", "In our tests the cohesive energies of 22 transition metals missed by 0.4 eV per atom on average, and a compound carries its elements' errors in proportion.", "In our tests the cohesive energies of Th to Cm missed by up to 1 eV per atom.", "The states at the Fermi level are averaged over about 0.1 eV.", "A label such as S1 counts that element's sites, in the structure's order.", "The formation energy is relative to bcc Na, fcc Pd (ferromagnetic in r²SCAN, unlike the real metal; the moments lower that metal by about 10 meV per Pd atom), α-Np and orthorhombic S₈.", "Our list of phases has no other structure of this formula, so none was compared.", "A partly filled 5f shell has several states in r²SCAN, and a calculation can end in one that is up to 0.1 eV per atom above the lowest, with another gap and another ranking of the magnetic orders. In our tests, r²SCAN's volumes for metals with moments on uranium, plutonium or americium ran from 6% too small to 15% too large.", "The moments on neptunium are the spins alone, without the orbital moment, which opposes the spin and is usually as large or larger. The real moments on neptunium, and their order, may be quite different, and in many such metals they vanish.", "Neptunium has no stable isotope, so this crystal is radioactive.", "DFT can miss strong correlation in the 5f bands of neptunium, so the real states at the Fermi level may be quite different.", "r²SCAN can give a metal moments that are too large, or that the real one lacks, and can choose the wrong order."], "structure": {"cell": {"a": 14.262, "b": 3.91, "c": 7.141, "beta": 112.36}, "sites": [["Na", "4i", 0.1301, 0, 0.5662], ["Pd", "4i", 0.3083, 0, 0.97], ["Np", "2a", 0, 0, 0], ["S", "4i", 0.1998, 0, 0.2189], ["S", "4i", 0.4838, 0, 0.2474]], "relaxed_in": "r²SCAN", "before_relaxation": {"source": "a calculated one from the Alexandria database", "space_group": "C2/m", "cell": {"a": 14.346, "b": 3.913, "c": 7.112, "beta": 112.5}, "sites": [["Na", "4i", 0.1317, 0, 0.5707], ["Pd", "4i", 0.3123, 0, 0.9765], ["Np", "2a", 0, 0, 0], ["S", "4i", 0.1966, 0, 0.2189], ["S", "4i", 0.4864, 0, 0.246]]}}, "values": {"formation_energy_eV_per_atom": -1.147, "energy_above_hull_meV_per_atom": 130, "cohesive_energy_eV_per_atom": 4.09, "band_gap_eV": 0.0, "states_at_fermi_level_per_eV_per_atom": 0.31, "unenhanced_sommerfeld_coefficient_mJ_per_K2_per_mol_of_atoms": 0.73, "density_g_per_cm3": 5.63, "volume_Å3_per_atom": 20.46, "magnetic_order": "antiferromagnetic", "kind_of_order_is_decided_in_this_method": true, "net_moment_μB_per_formula_unit": 0.0, "formation_energy_with_spin_orbit_eV_per_atom": -1.144, "band_gap_with_spin_orbit_eV": 0.0, "states_at_fermi_level_with_spin_orbit_per_eV_per_atom": 0.33, "dimensions_of_bonding": 3, "is_polar": false, "nearest_neighbours_Å": {"Pd–S": 2.35, "Np–S": 2.68, "Na–S": 3.0}, "neighbours": {"Na": "7 S at 3.00 to 3.14 Å and 1 Pd at 3.03 Å", "Pd": "4 S (2 at 2.35, 1 at 2.53 and 1 at 2.77 Å), 2 Pd at 2.70 Å, 1 Na at 3.03 Å and 2 Np at 3.30 Å", "Np": "6 S (2 at 2.68 and 4 at 2.70 Å) and 4 Pd at 3.30 Å [NpS₆ octahedron]", "S1": "3 Pd (2 at 2.35 and 1 at 2.77 Å, the nearest two 112° apart), 1 Np at 2.68 Å and 3 Na (1 at 3.00 and 2 at 3.04 Å)", "S2": "1 Pd at 2.53 Å, 2 Np at 2.70 Å and 4 Na (2 at 3.12 and 2 at 3.14 Å)"}, "shortest_distances_of_other_pairs_Å": {"Na–Na": 3.46, "Na–Np": 3.75, "Np–Np": 3.91}, "lowest_mixture_of_other_formulas": [{"formula": "Na2NpS3", "space_group": "C2/m", "share_of_atoms": 0.667, "formation_energy_eV_per_atom": -1.746, "structure_is_by_analogy": true}, {"formula": "Pd16S7", "space_group": "I-43m", "share_of_atoms": 0.284, "formation_energy_eV_per_atom": -0.315, "structure_is_from": "the Materials Project"}, {"formula": "PdS", "space_group": "P4_2/m", "share_of_atoms": 0.049, "formation_energy_eV_per_atom": -0.467, "structure_is_from": "the Materials Project"}], "energy_above_that_mixture_meV_per_atom": 130}, "notes_on_the_results": {"notes": ["Through its 7 S, Na shares faces with 3 Na and 1 Np, edges with 4 Na, 3 Pd and 1 Np, and corners with 7 Pd and 6 Np. Through its 4 S, Pd shares edges with 3 Na, 2 Pd and 2 Np, and corners with 7 Na, 2 Pd (Pd–S–Pd 112°) and 1 Np. Through its 6 S, Np shares faces with 2 Na, edges with 2 Na, 4 Pd and 2 Np, and corners with 12 Na and 2 Pd.", "Against the structure on which the magnetic orders were first compared, the lowest one's relaxation shifts atoms by up to 0.05 Å."]}, "run_times": {"relaxation_and_ground_state": ["The learned potential PET-OMat, first guess at the structure, which DFT may not use (9 atoms): 9 s on 4 vCPUs (Intel Xeon).", "r²SCAN single point, 2 runs (9 atoms): 66 s (288 k-points, light settings) and 3.9 min (60 k-points, spin-polarised) on 4 vCPUs (Intel Xeon).", "r²SCAN single point, 14 runs (spin-polarised): from 23 s (9 atoms, 288 k-points, light settings) to 9.4 min (36 atoms, 160 k-points) on 16 vCPUs (Intel Xeon), summing to 31 min.", "r²SCAN relaxation, 5 runs (spin-polarised): from 2.8 min (18 atoms, 120 k-points, 5 steps) to 24 min (36 atoms, 160 k-points, 6 steps) on 16 vCPUs (Intel Xeon), summing to 41 min.", "r²SCAN single point with band energies (18 atoms, 320 k-points, bands at 177 k-points, spin-polarised): 3.5 min on 16 vCPUs (Intel Xeon).", "r²SCAN single point with density of states (18 atoms, 64 k-points, 512-point k-mesh for the density of states, spin-polarised): 51 s on 16 vCPUs (AMD EPYC).", "r²SCAN+SOC single point with density of states (18 atoms, 64 k-points, 512-point k-mesh for the density of states): 11 min on 16 vCPUs (AMD EPYC).", "Together these used 24 vCPU-hours."]}}